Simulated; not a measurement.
{"step": "HCl* → Cl* + H*", "face": "Mo₅Si₃(110)", "about": "Part of a network of reactions for the thermal atomic layer deposition of Mo5Si3 on itself. The slab was cut from the crystal at rev-vdW-DF2's lattice (a = 9.661, c = 4.905 Å), and is 6.8 Å thick, with its lowest 39% of atoms held and Si outermost. In rev-vdW-DF2 it had the lowest surface energy of 18 endings of 3 low-index faces that aren't polar, each in its smallest cell, at chemical potentials midway between those of the film's equilibria with its two neighbouring solids. In rev-vdW-DF2's tests of this slab with Cl, CO and an adatom, a finer k-mesh than the energies' moved an energy of adsorption by up to 0.01 eV (0.7%), a wider cell (where the site was the same) by 0.010 eV (0.5%), and more held layers by 0.11 eV (5.8%), where the percentages are of those energies' mean size.", "method": "Plane-wave PAW DFT in our DFT code. rev-vdW-DF2 made the structures and vibrations, from starts that learned potentials proposed, and r²SCAN+rVV10, optB88-vdW and RPBE are single points on those structures. optB88-vdW is close kin to rev-vdW-DF2, so their agreement shows little, and RPBE has no dispersion, so it binds large fragments too weakly. A star marks what is adsorbed. Each fragment is alone in its cell on a clean face, where a film that grows is crowded and rough. Energies are electronic, with no zero-point energy unless they say so. The slab is Mo30Si24, with its lowest 21 atoms held, in a cell of 1.01 nm² by 22.5 Å, with a dipole correction. Its k-mesh is 2×2 shifted for structures and 3×3 for energies, which are extrapolated from a Gaussian smearing of 0.2 eV. Each energy had a search for lower electronic states. rev-vdW-DF2's also tested for a magnet, and the other methods have spin only where it found one. Wavenumbers are with the slab held still, so by the reduced mass the stretch of a bond to one of its atoms is too low, by up to about half where that atom is much the lighter. Reactants and products are each at their lowest found, and apart, from runs that aren't among those timed here. Free molecules and solids were relaxed in rev-vdW-DF2 too, in cells and meshes of their own, and each method has one cutoff for them and the slab. Atoms count as bonded within 1.22 times the sum of their covalent radii plus 0.1 Å, and hollows of different stacking aren't told apart.", "search": "The learned potential PET-MAD began 18 scans and 40 guesses with the bonds half made, and refined the lowest, which it also tried at 24 other places. Another learned potential climbed from 32 copies of the lowest tops. DFT tried 3 of the lowest paths, and a lower one may exist. Moves between sites and conformers are taken to be faster than the step. One calculator jumped between all these structures, which is the likely cause of any warning on its trajectory's energy.", "known_errors": ["Against 15 barriers of small molecules on Ru, Rh, Ir and NiAl, derived from measurements (three are those of functionals that match molecular beams, one of them RPBE), the mean absolute error was 0.41 eV (46% of the mean size) in rev-vdW-DF2, 0.50 (55%) in r²SCAN+rVV10, 0.35 (39%) in optB88-vdW and 0.16 (18%) in RPBE. On average rev-vdW-DF2 put the 7 from the gas 0.56 eV (77%) too low, the 5 splittings on the surface 0.29 eV (31%) too low and the 3 recombinations 0.28 eV (22%) too high. In rev-vdW-DF2, 29 differences between them of over 0.2 eV (0.87 on average) were 58% off, and 86% had the right sign. So rev-vdW-DF2 missed our pass mark (0.2 eV and 25%, with differences under 50% off and 85% right in sign). RPBE met it. Trends between faces are barely tested. No measured case had a halogen, a precursor or a large ligand, or was on Mo or a silicide.", "A random 162 steps were searched again on PET-MAD alone, about three times as hard and from another seed. In rev-vdW-DF2 its top was over 0.1 eV lower (about 14% of a typical barrier) in 24, and that much higher in 11. Only 10 of the lower ones were converged saddles that lead to the products, and those were at most 0.5 eV lower.", "As a test of the program alone, VASP made r²SCAN+rVV10 single points on the same structures for 1099 steps of smaller fragments without spin. Its barriers differed from our DFT code's by a mean 0.004 eV (0.6% of their mean size), and by at most 0.03."], "outcome": "The top is a saddle that was converged on DFT's forces, with a negative curvature along its mode. DFT relaxations from its two sides gave the structures before and after it. Those could stop at 0.05 eV/Å, so either may be a shelf and no true minimum.", "top_above_the_reactants_eV": {"rev-vdW-DF2": 0.08, "r²SCAN+rVV10": 0.08, "optB88-vdW": 0.1, "RPBE": 0.23, "range": "0.15 eV, 122% of their mean size (0.02 eV without RPBE)"}, "top_above_the_free_molecule_eV": {"rev-vdW-DF2": -0.16, "r²SCAN+rVV10": -0.16, "optB88-vdW": -0.18, "RPBE": 0.25, "range": "0.43 eV, 229% of their mean size (0.02 eV without RPBE)", "signs": "differ, but only by RPBE's"}, "reaction_energy_eV": {"rev-vdW-DF2": -1.91, "r²SCAN+rVV10": -2.05, "optB88-vdW": -1.91, "RPBE": -1.59, "range": "0.46 eV, 25% of their mean size (0.14 eV without RPBE)", "signs": "agree"}, "rates": {"about": "By transition-state theory, at kT/h over the highest in free energy of the top and the two sides, with no tunnelling, diffusion or count of equivalent paths. Where two fragments meet, a constant is per site, and is to be multiplied by both coverages. The adsorbate's atoms vibrate harmonically on a rigid slab, with imaginary modes and those under 50 cm⁻¹ raised to that, which understates the entropy of what is loosely bound.", "°C": [200, 300, 400], "forward": {"rev-vdW-DF2_zero_point_change_to_the_top_eV": -0.05, "rev-vdW-DF2_prefactor_over_the_top_at_300_°C_per_s": "7.0e+11", "log10_rate_constant_per_s": {"rev-vdW-DF2": [11.5, 11.6, 11.6], "r²SCAN+rVV10": [11.6, 11.6, 11.6], "optB88-vdW": [11.3, 11.4, 11.5], "RPBE": [9.9, 10.3, 10.5], "range": [1.7, 1.3, 1.1], "range_without_RPBE": [0.3, 0.2, 0.1]}}, "backward": {"rev-vdW-DF2_zero_point_change_to_the_top_eV": -0.07, "rev-vdW-DF2_prefactor_over_the_top_at_300_°C_per_s": "3.6e+13", "log10_rate_constant_per_s": {"rev-vdW-DF2": [-6.9, -3.3, -0.7], "r²SCAN+rVV10": [-8.4, -4.5, -1.8], "optB88-vdW": [-7.1, -3.5, -0.9], "RPBE": [-5.1, -1.8, 0.5], "range": [3.3, 2.7, 2.3], "range_without_RPBE": [1.5, 1.2, 1.1]}}, "from_the_gas": {"about": "Of an ideal gas that is trapped at every collision, and then either leaves or takes this step, on 15 sites a nm².", "collisions_per_site_and_s_at_10_Pa": [13000.0, 12000.0, 11000.0], "log10_chance_per_collision": {"rev-vdW-DF2": [-0.4, -0.6, -0.7], "r²SCAN+rVV10": [-0.4, -0.5, -0.7], "optB88-vdW": [-0.3, -0.5, -0.6], "RPBE": [-4.5, -4.0, -3.7], "range": [4.2, 3.5, 3.1], "range_without_RPBE": [0.1, 0.1, 0.1]}}}, "in_rev-vdW-DF2": {"apart": {"HCl*": "no bond to the slab", "Cl*": "Cl to 2 Mo", "H*": "H to 2 Mo"}, "along_the_path": {"before": {"eV_against_the_top_on_the_structures_mesh": -0.07, "parting_Cl1–H2_Å": 1.33, "bonded": "no bond to the slab"}, "top": {"eV_against_the_top_on_the_structures_mesh": 0.0, "parting_Cl1–H2_Å": 1.41, "bonded": "no bond to the slab"}, "after": {"eV_against_the_top_on_the_structures_mesh": -1.4, "parting_Cl1–H2_Å": 4.06, "bonded": "Cl to 1 Si; H to 2 Mo"}}, "at_the_top": {"bonds_to_the_slab_Å": "none, and the nearest contact is 2.29 Å", "own_bonds_Å": {"Cl1–H2": 1.41}, "bader_charge_e": -0.23, "bader_charges_e": {"Cl1": -0.38, "H2": 0.15}, "work_function_eV": {"clean": 4.92, "with_it": 5.18}, "largest_move_of_a_slab_atom_Å": 0.09, "wavenumbers_cm-1": "74i 38 85 255 518 1435", "structure_Å": "Cl1 0.00 0.00 2.12; H2 -0.51 -0.52 0.91"}}, "notes": ["No barrier was sought between the gas and its adsorbed state."], "run_times": ["a search for a fragment's poses with the learned potential PET-MAD (56 atoms): 67 s on 16 vCPUs (AMD EPYC).", "a search for a step's saddles with the learned potential PET-MAD (56 atoms): 862 s on 16 vCPUs (AMD EPYC).", "rev-vdW-DF2 search for a saddle and its ends in our DFT code, with the learned potential PET-MAD choosing the steps, 2 runs (56 atoms): 366 to 1,151 s each on 16 vCPUs (AMD EPYC, Intel Xeon).", "rev-vdW-DF2 relaxation of a slab in our DFT code (54 atoms): 20 s on 16 vCPUs (AMD EPYC).", "rev-vdW-DF2 single point on a slab in our DFT code, with a search for lower electronic states, 3 runs (54 to 56 atoms): 14 to 256 s each on 16 vCPUs (AMD EPYC, Intel Xeon).", "r²SCAN+rVV10 single point on a slab in our DFT code, with a search for lower electronic states, 2 runs (54 to 56 atoms): 95 to 105 s each on 16 vCPUs (AMD EPYC, Intel Xeon).", "optB88-vdW single point on a slab in our DFT code, with a search for lower electronic states, 2 runs (54 to 56 atoms): 19 to 25 s each on 16 vCPUs (AMD EPYC).", "RPBE single point on a slab in our DFT code, with a search for lower electronic states, 2 runs (54 to 56 atoms): 16 to 25 s each on 16 vCPUs (AMD EPYC).", "searches for saddles and their ends with a learned potential, and not DFT (56 atoms): 33 s on one shared H100.", "rev-vdW-DF2 force constants of an adsorbate by finite differences in our DFT code (56 atoms): 141 s on 16 vCPUs (Intel Xeon)."]}